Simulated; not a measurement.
{"formula": "MnFeZn", "space_group": "I4mm", "property": "plasma frequency and Fermi velocity", "method": {"name": "r²SCAN", "program": "The DFT code and BoltzTraP2 26.3.1", "known_error": "In our tests on 28 metals, its plasma frequencies missed the measured ones by 13% in the median and were mostly too high, most of all in the magnets Fe and FeSn, at 1.7 and 2.6 times the measured."}, "notes": ["BoltzTraP2 interpolated the bands from 456 irreducible k-points. The sums over the Fermi surface are at 300 K, without spin–orbit coupling. The plasma frequency is Drude's, unscreened. All electrons are taken to have one mean free path λ, which isn't calculated. Correlations that make electrons heavier are left out.", "These are the figures of the magnetic order that is given, and can change much with that order.", "The remaining notes are on the crystal's structure and ground state.", "r²SCAN puts the magnetic metals Cr, Fe and Co too low in energy beside many of their compounds, so one that has been made can seem unstable, most of all where that element is among its competing phases.", "r²SCAN can give a metal moments that are too large, or that the real one lacks, and can choose the wrong order.", "r²SCAN's large moments on Mn made several metals' volumes over 5% too large in our tests."], "values": {"plasma_frequency_eV": 5.79, "rms_fermi_velocity_1e5_m_per_s": 6.34, "resistivity_times_mean_free_path_1e-16_ohm_m2": 11.4, "lowest_plasma_frequency_eV": 5.67, "highest_plasma_frequency_eV": 5.85, "resistivity_times_mean_free_path_along_best_axis_1e-16_ohm_m2": 10.3, "resistivity_times_mean_free_path_along_worst_axis_1e-16_ohm_m2": 14.5, "spin_polarisation_of_current_percent": 63}, "structure": {"cell": {"a": 2.602, "c": 11.803}, "sites": [["Mn", "2a", 0, 0, 0], ["Fe", "2a", 0, 0, 0.3354], ["Zn", "2a", 0, 0, 0.6722]], "relaxed_in": "r²SCAN", "starting_structure": "a calculated one from the Alexandria database"}, "ground_state": {"method": "r²SCAN", "program": "dft", "energy_above_hull_meV_per_atom": 79, "magnetic_order": "ferromagnetic"}, "notes_on_the_results": {"notes": ["The plasma frequency is 5.85 eV in the ab plane and 5.67 along c, with a root mean square of 5.79.", "The resistivity times λ is 10.3 × 10⁻¹⁶ Ω m² in the ab plane and 14.5 along c, with a harmonic mean of 11.4.", "The mean plasma frequency is 5.24 eV for the majority spin and 2.48 eV for the minority spin, which add in squares. In these sums the two spins have 0.14 and 0.29 states per eV and atom, with root-mean-square velocities of 10.0 and 3.30 × 10⁵ m/s. With one relaxation time, the current's spin polarisation is 63%, in favour of the majority spin."]}, "run_times": {"this_property": ["r²SCAN single point with band energies, 2 runs (3 atoms, 5,400 k-points, spin-polarised): 42 s (bands at 180 k-points) and 71 s (bands at 320 k-points) on 4 vCPUs (Intel Xeon).", "r²SCAN single point with band energies (3 atoms, 5,400 k-points, bands at 456 k-points, spin-polarised): 12 s on 16 vCPUs (AMD EPYC).", "BoltzTraP2, band interpolation and Boltzmann transport, 2 runs (3 atoms, 6 bands): 12 s (180 irreducible k-points) and 14 s (456 irreducible k-points) on 4 vCPUs (AMD EPYC).", "Together these used 12 vCPU-minutes."]}}